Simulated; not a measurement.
{"formula": "Tb3CrSe6", "space_group": "Pnnm", "property": "band gap", "method": {"name": "HSE06, without phonons or spin–orbit coupling", "program": "our DFT code", "known_error": "In our tests on 44 magnetic insulators of 3d metals, HSE06 missed the measured gap, mostly an edge of absorption, by 0.7 eV on average, and was usually too wide."}, "notes": ["The least direct gap is taken within one spin.", "Real 4f levels can lie within the gap, and absorb light below it.", "HSE06 can open a false gap in a magnetic chalcogenide, pnictide or intermetallic compound of V, Cr, Fe, Co or Ni that is really a metal, or make a real gap far too wide: in one of our tests three times the measured one.", "The remaining notes are on the crystal's structure and ground state.", "Tb is calculated as trivalent, with its 4f electrons held in the core, so their moment and levels are left out. Its PAW file is pslibrary's, regenerated with an added f projector that was set by agreement with VASP.", "r²SCAN can choose the wrong magnetic order, or give one to a crystal that really has none."], "caution": "The crystal's structure or ground state is in some doubt; see the notes after the results.", "structure": {"cell": {"a": 13.946, "b": 16.793, "c": 3.937}, "sites": [["Tb", "4g", 0.2435, 0.0974, 0], ["Tb", "4g", 0.3185, 0.8521, 0], ["Tb", "4g", 0.4501, 0.2778, 0], ["Cr", "2a", 0, 0, 0], ["Cr", "2c", 0, 0.5, 0], ["Se", "4g", 0.1043, 0.2459, 0], ["Se", "4g", 0.1199, 0.8908, 0], ["Se", "4g", 0.181, 0.4797, 0], ["Se", "4g", 0.1889, 0.7101, 0], ["Se", "4g", 0.4177, 0.5765, 0], ["Se", "4g", 0.478, 0.098, 0]], "relaxed_in": "r²SCAN", "starting_structure": "a measured one from the Crystallography Open Database"}, "values": {"band_gap_eV": 0.79, "gap_type": "between opposite spins", "valence_top_at": "Γ", "conduction_bottom_at": "Γ", "least_direct_gap_eV": 0.9, "least_direct_gap_at": "Γ"}, "ground_state": {"method": "r²SCAN", "program": "our DFT code", "energy_above_hull_meV_per_atom": 6, "band_gap_eV": 0.49, "magnetic_order_without_4f_moments": "ferromagnetic", "kind_of_order_is_decided_in_this_method": false}, "notes_on_the_results": {"notes": ["The valence top is in the majority spin, and the conduction bottom in the other.", "The remaining notes are on the crystal's structure and ground state.", "The magnetic order is undecided, since the lowest states are too close to rank with confidence.", "The gap depends on the order: in r²SCAN and on the same k-points, another state, with opposed spins and no net moment, has a gap that is 0.09 eV wider."]}, "run_times": {"this_property": ["Our DFT code, HSE06 single point with band energies, 2 runs (40 atoms, 6 k-points, bands at 1 k-point, spin-polarised): 11 to 14 min each on 32 vCPUs (Intel Xeon).", "Our DFT code, PBEsol+U single point, 6 runs (40 atoms, 4 k-points, spin-polarised): 1.8 to 3.8 min each on 4 vCPUs (Intel Xeon), summing to 16 min.", "Our DFT code, PBEsol+U search for the lowest filling of the orbitals (40 atoms, 4 k-points, spin-polarised, light settings): 3.8 min on 4 vCPUs (Intel Xeon).", "Together these used 15 vCPU-hours."]}}